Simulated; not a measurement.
{"material": "amorphous La₀.₇Y₀.₃O₁.₂₉N₀.₁₄ on 4H-SiC", "family": "amorphous insulators on GaN and silicon carbide", "design": {"channel": "4H-SiC", "host": "La", "guest": "Y", "share": 0.3, "nitrogen": 0.1}, "what": "one cell of amorphous La₀.₇Y₀.₃O₁.₂₉N₀.₁₄", "formula": "La28Y12N6O51", "method": "Quenched from the melt with the learned potential PET-MAD, which also gave the vibrations, and relaxed with its cell in r²SCAN (our DFT code). The gap with vibrations is from one snapshot, so its difference from the gap at rest is noisy. A gap is at Γ. It passes over one filled level for every 20 anions, and up to as many empty ones that are spread over fewer than ten atoms. The optical permittivity is from r²SCAN in VASP.", "check_against_measurements": {"summary": "Barriers for holes were compared with 18 photoemission values from three groups, mostly of simple oxides on GaN. A change of insulator within one group's values was 0.63 eV off, against 1.03 eV for predicting no change, but among the metal oxides alone it was hardly better than predicting no change. Barriers for electrons failed the same check (1.6 eV off, no better than no change), and oxynitrides, the interface's own dipole and the other properties are unchecked.", "properties": {"barrier for holes": {"bar": "missed, with an error in a change of 0.63 eV, where 0.5 was allowed and predicting no change gives 1.03", "least_change_taken_as_resolved": "0.65 eV"}}, "failed": {"barrier for electrons": "an error in a change of 1.63 eV, against a bar of 0.50 and 1.60 for predicting no change"}}, "known_limit": "Against 12 measured cases on GaN and SiC, ten of this method's conduction edges were within about 0.8 eV, as often high as low. MgO's was about 3 eV too low, and that of an oxide of Al and Ti 1.5 eV too high. So a change in the barrier for electrons between insulators was no better than predicting none.", "caveats": ["By our own rule, a cell is partly crystallised if its cations' strongest Bragg peak is over half a perfect crystal's. Glassy ones have 0.15 to 0.4 of it, and some lie between.", "The hybrid's gaps of these glasses can miss those of real films by about 2 eV either way. Silica's is 9.9 eV against a measured 8.9 (Afanas'ev and Stesmans, 2000), and MgO's barriers on GaN are 2.3 eV for holes and 0.1 for electrons, against a measured 1.2 and 2.8 (Supardan and colleagues, 2019)."], "quench_ps": 13.8, "partly_crystallised": false, "density_g_cm3": 5.454, "optical_permittivity_zz": 4.22, "gap_ev": {"r2scan": 2.504, "hse06": 3.257, "dielectric_dependent_pbe0": 3.884, "dielectric_dependent_pbe0_with_vibrations": 3.8}, "cations": {"La": {"anions_around": 5.893, "median_bond_angstrom": 2.453}, "Y": {"anions_around": 5.583, "median_bond_angstrom": 2.273}}, "largest_force_left_ev_angstrom": 0.041, "structure_from_learned_potential": {"lattice_angstrom": [[12.078, 0.0, 0.0], [0.0, 12.078, 0.0], [0.0, 0.0, 12.078]], "sites_fractional": [["O", 0.347, 0.2924, 0.5717], ["La", 0.9103, 0.7494, 0.7349], ["O", 0.1228, 0.0308, 0.4051], ["Y", 0.3517, 0.5223, 0.1109], ["La", 0.1092, 0.0442, 0.022], ["O", 0.6704, 0.9746, 0.8626], ["O", 0.2272, 0.1399, 0.1456], ["Y", 0.329, 0.8294, 0.0517], ["O", 0.3857, 0.8742, 0.3848], ["O", 0.6312, 0.6986, 0.3701], ["O", 0.4727, 0.8309, 0.9228], ["O", 0.9395, 0.8095, 0.1176], ["N", 0.0737, 0.6307, 0.2674], ["O", 0.7, 0.268, 0.8953], ["La", 0.2676, 0.5961, 0.8585], ["La", 0.3347, 0.225, 0.0216], ["O", 0.9287, 0.3075, 0.9056], ["O", 0.4736, 0.1141, 0.9514], ["La", 0.2635, 0.7158, 0.3104], ["Y", 0.822, 0.1986, 0.0168], ["N", 0.1871, 0.8587, 0.1886], ["O", 0.2365, 0.9237, 0.9286], ["La", 0.0273, 0.4058, 0.5959], ["La", 0.9991, 0.1609, 0.7743], ["La", 0.4835, 0.0239, 0.5123], ["O", 0.8306, 0.9059, 0.3143], ["O", 0.6978, 0.5646, 0.1708], ["Y", 0.5593, 0.9712, 0.0226], ["O", 0.6132, 0.9772, 0.3841], ["O", 0.6011, 0.1896, 0.594], ["O", 0.8766, 0.2844, 0.6717], ["O", 0.9394, 0.3608, 0.4117], ["La", 0.5506, 0.3852, 0.9649], ["La", 0.7353, 0.6077, 0.5299], ["O", 0.4675, 0.3, 0.8091], ["Y", 0.3286, 0.9112, 0.7722], ["La", 0.5083, 0.3913, 0.632], ["O", 0.4663, 0.5611, 0.9779], ["O", 0.9218, 0.599, 0.6176], ["La", 0.3692, 0.33, 0.3683], ["Y", 0.5348, 0.8357, 0.2801], ["O", 0.1839, 0.2843, 0.3792], ["N", 0.1627, 0.2033, 0.9079], ["O", 0.7707, 0.7581, 0.8752], ["O", 0.4948, 0.963, 0.7004], ["La", 0.7945, 0.7293, 0.2409], ["Y", 0.0164, 0.9055, 0.2682], ["O", 0.0563, 0.5719, 0.9561], ["N", 0.6642, 0.8302, 0.1241], ["O", 0.8111, 0.2506, 0.1927], ["La", 0.8341, 0.9308, 0.5075], ["La", 0.5841, 0.1379, 0.7897], ["Y", 0.1305, 0.9007, 0.5435], ["O", 0.263, 0.0038, 0.6215], ["N", 0.119, 0.244, 0.652], ["Y", 0.1196, 0.452, 0.3111], ["O", 0.684, 0.4159, 0.3861], ["La", 0.8312, 0.432, 0.2579], ["La", 0.2922, 0.0134, 0.2764], ["O", 0.9283, 0.0634, 0.9385], ["La", 0.2654, 0.3213, 0.7601], ["O", 0.8447, 0.1226, 0.4256], ["La", 0.008, 0.1977, 0.3107], ["La", 0.0769, 0.3856, 0.9962], ["O", 0.4387, 0.6803, 0.2068], ["La", 0.621, 0.6666, 0.0113], ["La", 0.741, 0.0657, 0.264], ["Y", 0.0147, 0.6563, 0.4468], ["La", 0.8195, 0.9076, 0.9964], ["La", 0.802, 0.4152, 0.8044], ["La", 0.286, 0.5905, 0.5828], ["O", 0.9744, 0.0592, 0.1824], ["O", 0.9834, 0.9142, 0.6565], ["O", 0.2915, 0.4942, 0.2814], ["O", 0.1331, 0.5164, 0.4817], ["La", 0.5511, 0.5405, 0.3078], ["O", 0.1877, 0.7383, 0.4905], ["O", 0.0259, 0.3624, 0.1823], ["La", 0.6176, 0.826, 0.7641], ["O", 0.9885, 0.8351, 0.4404], ["N", 0.7569, 0.7871, 0.6251], ["O", 0.3918, 0.5112, 0.7242], ["O", 0.6858, 0.5045, 0.9183], ["La", 0.7619, 0.278, 0.515], ["O", 0.1678, 0.4882, 0.7201], ["O", 0.7155, 0.0631, 0.0722], ["O", 0.851, 0.6038, 0.3834], ["O", 0.2731, 0.4184, 0.9752], ["Y", 0.0763, 0.6907, 0.0942], ["O", 0.4353, 0.942, 0.1544], ["O", 0.3757, 0.1368, 0.4041], ["Y", 0.2205, 0.1638, 0.525], ["O", 0.4495, 0.3669, 0.1474], ["O", 0.2829, 0.7445, 0.7282], ["O", 0.2534, 0.6662, 0.0453], ["O", 0.6983, 0.4456, 0.639], ["O", 0.4424, 0.4955, 0.4723]]}, "structure_after_r2scan": {"lattice_angstrom": [[12.359, 0.045, 0.257], [0.045, 12.014, 0.03], [0.257, 0.03, 12.014]], "sites_fractional": [["O", 0.3621, 0.2583, 0.5817], ["La", 0.9036, 0.7478, 0.7368], ["O", 0.1215, 0.034, 0.4064], ["Y", 0.3554, 0.5227, 0.1055], ["La", 0.1123, 0.0417, 0.0208], ["O", 0.6716, 0.977, 0.8628], ["O", 0.2247, 0.1356, 0.1437], ["Y", 0.3366, 0.8299, 0.0446], ["O", 0.369, 0.8555, 0.3722], ["O", 0.6247, 0.7011, 0.3771], ["O", 0.4935, 0.8232, 0.936], ["O", 0.9412, 0.8124, 0.1148], ["N", 0.0667, 0.6338, 0.2666], ["O", 0.7057, 0.2617, 0.892], ["La", 0.2562, 0.5944, 0.856], ["La", 0.3321, 0.2249, 0.0205], ["O", 0.9313, 0.3117, 0.9047], ["O", 0.4858, 0.1246, 0.9658], ["La", 0.2609, 0.7111, 0.3041], ["Y", 0.824, 0.2, 0.0157], ["N", 0.1844, 0.8589, 0.1821], ["O", 0.2491, 0.9239, 0.9223], ["La", 0.0298, 0.406, 0.5989], ["La", 0.0009, 0.1593, 0.7728], ["La", 0.4845, 0.061, 0.5174], ["O", 0.8305, 0.9079, 0.3237], ["O", 0.7038, 0.5652, 0.1794], ["Y", 0.5652, 0.9729, 0.0298], ["O", 0.5927, 0.991, 0.3742], ["O", 0.6064, 0.1913, 0.5918], ["O", 0.8799, 0.2813, 0.6699], ["O", 0.9397, 0.3642, 0.4113], ["La", 0.557, 0.3763, 0.9685], ["La", 0.7349, 0.6087, 0.5353], ["O", 0.4722, 0.3018, 0.8098], ["Y", 0.3242, 0.9118, 0.755], ["La", 0.5057, 0.387, 0.6248], ["O", 0.4792, 0.551, 0.9787], ["O", 0.9131, 0.5893, 0.6266], ["La", 0.3624, 0.3328, 0.3478], ["Y", 0.5286, 0.8368, 0.2854], ["O", 0.1798, 0.2878, 0.3807], ["N", 0.1652, 0.2024, 0.9089], ["O", 0.7648, 0.7555, 0.8791], ["O", 0.4906, 0.9697, 0.7008], ["La", 0.7915, 0.7341, 0.247], ["Y", 0.0141, 0.9029, 0.266], ["O", 0.0724, 0.5787, 0.954], ["N", 0.6689, 0.8339, 0.1303], ["O", 0.8018, 0.255, 0.1908], ["La", 0.8438, 0.9401, 0.5167], ["La", 0.5864, 0.1408, 0.7937], ["Y", 0.1276, 0.9007, 0.541], ["O", 0.2587, 0.0011, 0.6135], ["N", 0.1229, 0.245, 0.6519], ["Y", 0.1108, 0.4527, 0.3082], ["O", 0.6871, 0.4229, 0.3962], ["La", 0.8308, 0.4321, 0.2587], ["La", 0.2905, 0.0083, 0.2751], ["O", 0.9325, 0.0625, 0.9407], ["La", 0.2662, 0.3164, 0.7565], ["O", 0.8453, 0.1258, 0.4259], ["La", 0.0117, 0.1958, 0.3139], ["La", 0.0776, 0.3857, 0.9923], ["O", 0.4453, 0.6727, 0.2049], ["La", 0.6244, 0.6637, 0.0172], ["La", 0.7415, 0.0656, 0.2673], ["Y", 0.0109, 0.6576, 0.4476], ["La", 0.8196, 0.9071, 0.9956], ["La", 0.803, 0.417, 0.8027], ["La", 0.28, 0.5878, 0.5761], ["O", 0.9779, 0.0602, 0.1858], ["O", 0.9835, 0.9205, 0.6601], ["O", 0.2779, 0.4945, 0.2717], ["O", 0.1283, 0.5179, 0.4786], ["La", 0.5553, 0.5427, 0.3112], ["O", 0.1783, 0.7363, 0.4885], ["O", 0.0249, 0.3601, 0.1792], ["La", 0.6161, 0.8314, 0.7678], ["O", 0.9893, 0.8382, 0.4425], ["N", 0.7619, 0.7907, 0.6287], ["O", 0.3791, 0.5027, 0.7128], ["O", 0.6953, 0.4963, 0.9336], ["La", 0.7693, 0.2841, 0.5182], ["O", 0.1625, 0.4851, 0.7203], ["O", 0.7202, 0.0635, 0.0737], ["O", 0.8497, 0.6093, 0.389], ["O", 0.2719, 0.4198, 0.975], ["Y", 0.0816, 0.6973, 0.0942], ["O", 0.4341, 0.9373, 0.153], ["O", 0.3712, 0.1411, 0.3885], ["Y", 0.2209, 0.1635, 0.5203], ["O", 0.4409, 0.3613, 0.1527], ["O", 0.2846, 0.7415, 0.7221], ["O", 0.2597, 0.6674, 0.0463], ["O", 0.6915, 0.4438, 0.6461], ["O", 0.4301, 0.4843, 0.4649]]}, "run_times": ["r²SCAN and HSE06 on the channel's crystal in our DFT code (8 atoms): 8 s on 16 vCPUs (Intel Xeon).", "melt, quench and vibrations of the glass with PET-MAD, 6 runs (97 atoms): 717 to 2,381 s each on 4 vCPUs (AMD EPYC, Intel Xeon).", "r²SCAN relaxation of the glass in our DFT code, 6 runs (97 atoms): 294 to 892 s each on 16 vCPUs (AMD EPYC, Intel Xeon).", "levels of the glass in our DFT code, once with HSE06 and twice with dielectric-dependent PBE0, 6 runs (97 atoms): 298 to 905 s each on 16 vCPUs (AMD EPYC, Intel Xeon).", "melt and quench of the insulator on the channel with PET-MAD, 10 runs (267 atoms): 892 to 1,541 s each on 16 vCPUs (AMD EPYC, Intel Xeon).", "r²SCAN relaxation of the stack in our DFT code, 10 runs (363 atoms): 247 to 696 s each on 16 vCPUs (AMD EPYC, Intel Xeon)."]}